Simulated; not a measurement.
{"formula": "Zr4CuP", "space_group": "P4/mcc", "property": "dilute substitutional solute", "of": {"solute": "Si"}, "method": {"name": "r²SCAN supercell, relaxed in a fixed cell and corrected for its strain", "program": "dft", "known_error": "In pure non-magnetic metals, plain r²SCAN missed 22 measured heats of solution by 0.13 eV on average and up to 0.5, 32 changes of volume by 0.6 Å³ and up to 3.8, with transition metals' the worst, and 18 bindings with a vacancy by 0.07 eV and up to 0.2, and all three heats at saturation were 0.3 to 0.7 eV too high; no compound was checked."}, "notes": ["One atom of Si took the place of one of P or Cu or Zr in a supercell of 48 atoms that repeats every 10.6 Å, and the atoms were relaxed in the fixed cell. Each of three unlike sites was calculated."], "values": {"replaces": "P", "heat_of_solution_from_its_element_eV": -2.72, "chemical_potential_of_the_replaced_atom_for_that_heat_from_its_element_eV": -3.6, "heat_of_solution_at_saturation_eV": -0.35, "change_of_volume_Å3_per_solute_atom": 3.3}, "structure": {"cell": {"a": 6.499, "c": 5.355}, "sites": [["Zr", "8m", 0.1599, 0.3465, 0], ["Cu", "2a", 0, 0, 0.25], ["P", "2c", 0.5, 0.5, 0.25]], "relaxed_in": "r²SCAN", "starting_structure": "a calculated one from the Materials Project"}, "ground_state": {"method": "r²SCAN", "program": "dft", "energy_above_hull_meV_per_atom": 65, "magnetic_order": "none"}, "notes_on_the_results": {"notes": ["Its heat of solution on P is −2.72 eV, counted from Si (space group Fd-3m), so dissolving it gives off heat. By these energies the host lies above a mixture of other phases, and so can't grow in equilibrium. The conditions that those would set stand in for its growth, with a chemical potential, counted from the element at 0 K, of −3.60 eV for P. The heat would be −2.44 eV on Cu and 0.64 eV on Zr. At saturation the heat on P is −0.35 eV, with chemical potentials, counted from the elements at 0 K, of −2.37 eV for Si and −3.60 eV for P, in equilibrium with solid Zr₇Cu₁₀ from the Materials Project, solid Zr₂Cu from the Materials Project, solid Zr₃P from the Materials Project and solid Zr₂Si from the Materials Project. With little or no cost even then, it may dissolve far beyond the dilute limit, or form a compound that isn't listed. The host lies 65 meV per atom above its competing phases of other formulas, and is taken as level with them for the chemical potentials, which is a convention: setting them by the host and some of those phases could move a heat by many times that much.", "With the Si on P, relaxing moves the nearest atoms: 2 P by 0.16 Å inwards; 8 Zr by 0.03 Å outwards. The Si stays on the site, and as nearest neighbours has 2 P at 2.52 Å and 8 Zr at 2.80 Å. By the cell's stress and the host's bulk modulus, each atom of Si would swell the crystal by 3.3 Å³, or 18% of a mean atom's volume. This state has no moments, and no run started with one on the solute.", "On Cu the Si would change the volume by +0.8 Å³, and has 2 Cu at 2.67 Å and 8 Zr at 2.81 Å. On Zr it would change the volume by −3.7 Å³, ends 0.64 Å off the site, and has 2 Cu at 2.41 Å and 1 Zr at 2.76 Å.", "No site between the atoms was calculated. Each cell was relaxed again after the Si had been pushed 0.3 Å off its place, so that no symmetry could hold it. That gained no more than 0.02 eV. A lower form may still have been missed. Zero-point motion and the entropy of vibrations are left out."]}, "run_times": {"this_property": ["Choice of a supercell: 3 s on 16 vCPUs (AMD EPYC).", "r²SCAN single point, 9 runs: from 7 s (12 atoms, 768 k-points) to 3.2 min (48 atoms, 192 k-points) on 16 vCPUs, summing to 9.6 min.", "r²SCAN relaxation in a fixed cell, 9 runs (48 atoms, 3×3×3 k-mesh): from 22 s (4 steps) to 2.2 min (5 steps) on 16 vCPUs, summing to 9.1 min.", "Together these used 5.0 vCPU-hours.", "Its runs, timed or not, include those on the perfect crystal, but not any shared ones behind its elements' energies and its competing phases."]}}